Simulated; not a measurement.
{"formula": "IrPtZnAl", "space_group": "P4mm", "property": "optical response and colour of a metal", "method": {"name": "r²SCAN", "program": "dft", "known_error": "In our tests on 21 metals, its reflectance near 633 nm missed the measured one by 4 percentage points in the median, but by 19 to 28 in copper, TiN and AuAl₂, and in an earlier test by 38 in VN."}, "notes": ["The spectrum is that of independent particles, without local fields or spin–orbit coupling. The free electrons' damping isn't calculated, but taken as 0.1 eV. The transitions between bands are smeared by 0.1 eV, and their lifetimes, which would smooth peaks and dips, are left out.", "A reflectance is a flat surface's at normal incidence, and the colour is that of its mirror reflection in daylight. They and ε are means over polarisations. The film is free-standing and has that mean ε, and the sunlight is AM1.5G. The sphere is far smaller than the wavelength, and a value for a range is a mean over photon energy.", "The lowest plasmon is taken as the first energy at which ε₁ rises through zero with an ε₂ under 2, or under 5 if that zero is sharp. The strongest peak of energy loss can lie far higher. Over 8 eV ε₁ often grazes zero, so the plasmon can be many eV wide, and another zero could have counted. Its energy hasn't been tested against measurement."], "structure": {"cell": {"a": 3.049, "c": 5.933}, "sites": [["Ir", "1a", 0, 0, 0], ["Pt", "1a", 0, 0, 0.489], ["Zn", "1b", 0.5, 0.5, 0.747], ["Al", "1b", 0.5, 0.5, 0.2366]], "relaxed_in": "r²SCAN", "starting_structure": "a calculated one from the Alexandria database"}, "values": {"unscreened_plasma_energy_of_free_electrons_eV": 5.29, "least_unscreened_plasma_energy_over_polarisations_eV": 4.55, "polarisation_of_plasmon_and_onset": "across c", "lowest_plasmon_eV": 20.32, "interband_onset_eV": null, "reflectance_percent": {"450 nm": 46, "550 nm": 51, "633 nm": 56, "650 nm": 56}, "permittivity_at_633_nm": {"ε1": -3.9, "ε2": 16}, "interband_ε2": {"0.5 eV": 45, "0.75 eV": 42, "1 eV": 32, "1.25 eV": 29, "1.5 eV": 20, "2 eV": 15, "3 eV": 10, "5 eV": 6.5}, "plasmonic_quality_−ε1/ε2_at_633_nm": 0.25, "colour_CIELAB": {"L*": 77, "a*": 2, "b*": 6, "C*": 6}, "sunlight_absorbed_by_an_opaque_piece_percent": 41, "daylight_through_a_10_nm_film_percent": 32, "width_of_hyperbolic_range_eV": 0.0, "absorption_of_a_small_sphere_in_water_um2_per_um3": {"400 to 700 nm": 20, "700 to 1350 nm": 5.5}, "mean_interband_ε2_from_800_to_2500_nm": 33}, "ground_state": {"method": "r²SCAN", "program": "dft", "energy_above_hull_meV_per_atom": 61, "magnetic_order": "none"}, "notes_on_the_results": {"notes": ["The free electrons' plasma energy is 5.29 eV (5.6 across c and 4.5 along c). The plasmon is given for light polarised across c, where the crystal conducts best. That polarisation's ε₁ first rises through zero at 3.01 eV, but with an ε₂ of 9.8 that is too damped to count as a plasmon. The lowest zero that is sharp, or has little loss, is the plasmon at 20.32 eV.", "Up to 8 eV, the mean ε₂ of the transitions between bands has local peaks of 46 at 0.6 eV and 7.7 at 6.8 eV. For light polarised across c, the ε₂ of the transitions between bands is already over 1 at 0.3 eV, the lowest energy that is looked at, so no onset is given. A clear window, in which it stays under 1 just above the plasmon, is looked for only where the plasmon lies under 5 eV.", "At 633 nm, by axis, ε is −6.2 + 16i across c and 0.61 + 15i along c. Depending on the polarisation, it reflects 59% across c and 49% along c, a contrast of 10 points.", "The absorption of a small sphere of it in water has no strong, clear peak between 0.5 and 5 eV, but rises to 58 μm² per μm³ by 5 eV. The sphere's plasmon needs ε₁ near −3.5 and a small ε₂.", "From 1.84 eV to 3.00 eV, ε₁ is negative for one polarisation and positive for another, and that is the widest of several such stretches. But to count as hyperbolic it has to be larger in size than ε₂ in both, and no such range is 0.05 eV wide. Within that stretch it comes nearest at 2.36 eV, where ε is −3.1 + 12i across c and 3.4 + 13i along c."]}, "run_times": {"this_property": ["r²SCAN single point with independent-particle optics (4 atoms, 980 k-points, 245-point k-mesh for the optics, 54 bands, k·p interpolation between the k-points): 50 s on 4 vCPUs (Intel Xeon)."]}}